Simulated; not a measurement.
{"series": "Core levels after adsorption of InMe3 on the close-packed faces of bare metals", "what_changes": "the metal", "about": "These values are gathered from the members' own records, and the series may have further members that aren't given here. A pair of members is compared in the methods that have both. The methods disagree on it if two put it in opposite orders, each by more than any stated margin, and it's otherwise too close to tell if one is within that margin. Signs are counted likewise. A percentage is null where the mean size is within the margin. Agreement between methods doesn't show that they're right.", "quantities": [{"quantity": "In 3d5/2 binding energy from the Fermi level, in eV", "methods_and_checks": ["Plane-wave PAW DFT in VASP 6.6.1, as the difference of total energies with and without a core hole, corrected on a surface for the hole's periodic images. Each functional takes the same structure, which r²SCAN+rVV10 in our DFT code relaxed, mostly from a learned potential's proposal. Each element's binding energies are tied to one measured line, so the functionals' agreement on their size shows little, and it's their changes between members that test them. The runs have a frozen core, and on our test molecules r²SCAN's 2p shifts of Al, Si, P and S were on average 6 to 7% larger than all-electron PySCF's, by up to 0.6 eV, and some metals' were off by as large a share or more. A small shift whose initial- and final-state parts nearly cancel can be off by a larger one. A member with unlike atoms of an element gives the sort that its note names. Unless the quantity names an element, that atom can be of another element from one member to the next, as the one that binds comes first. Outside metals each face has its own zero, its vacuum level, so a change of binding energy between faces includes that of their potentials, and spectra wouldn't show it as it stands. Members can differ in their site and coverage, and their own records have the known errors."], "members": [{"member": "bare Cu(111)", "note": "3d5/2 of In in InMe3, bonded to 3 C, and to 3 Cu of the surface; its sort is unchecked against measurements", "r²SCAN": 443.03, "RPBE": 443.09, "PBEsol": 443.07}, {"member": "bare Mo(110)", "note": "3d5/2 of In in InMe3, bonded to 3 C, and to 3 Mo of the surface; its own record has a doubt; its sort is unchecked against measurements", "r²SCAN": 443.51, "RPBE": 443.53, "PBEsol": 443.54}], "agreement": {"margin": 0.1, "all methods": {"on_each_member's_sign": {"agree": 2, "disagree": 0}, "on_each_pair's_order": {"agree": 1, "disagree": 0}}, "RPBE against r²SCAN": {"on_each_member's_sign": {"agree": 2, "disagree": 0}, "on_each_pair's_order": {"agree": 1, "disagree": 0}, "mean_difference": 0.04, "mean_absolute_difference_as_percent_of_the_mean_size": 0.0, "mean_absolute_difference_in_changes_between_members_as_percent_of_their_mean_size": 8.3}, "PBEsol against r²SCAN": {"on_each_member's_sign": {"agree": 2, "disagree": 0}, "on_each_pair's_order": {"agree": 1, "disagree": 0}, "mean_difference": 0.035, "mean_absolute_difference_as_percent_of_the_mean_size": 0.0, "mean_absolute_difference_in_changes_between_members_as_percent_of_their_mean_size": 2.1}}}, {"quantity": "shift from free InMe3's In bonded to 3 C, in eV", "methods_and_checks": ["Plane-wave PAW DFT in VASP 6.6.1, as the difference of total energies with and without a core hole, corrected on a surface for the hole's periodic images. Each functional takes the same structure, which r²SCAN+rVV10 in our DFT code relaxed, mostly from a learned potential's proposal. Each element's binding energies are tied to one measured line, so the functionals' agreement on their size shows little, and it's their changes between members that test them. The runs have a frozen core, and on our test molecules r²SCAN's 2p shifts of Al, Si, P and S were on average 6 to 7% larger than all-electron PySCF's, by up to 0.6 eV, and some metals' were off by as large a share or more. A small shift whose initial- and final-state parts nearly cancel can be off by a larger one. A member with unlike atoms of an element gives the sort that its note names. Unless the quantity names an element, that atom can be of another element from one member to the next, as the one that binds comes first. Outside metals each face has its own zero, its vacuum level, so a change of binding energy between faces includes that of their potentials, and spectra wouldn't show it as it stands. Members can differ in their site and coverage, and their own records have the known errors."], "members": [{"member": "bare Cu(111)", "note": "3d5/2 of In in InMe3, bonded to 3 C, and to 3 Cu of the surface; counted from free InMe3's In bonded to 3 C; its sort is unchecked against measurements", "r²SCAN": -2.61, "RPBE": -2.7, "PBEsol": -2.52}, {"member": "bare Mo(110)", "note": "3d5/2 of In in InMe3, bonded to 3 C, and to 3 Mo of the surface; counted from free InMe3's In bonded to 3 C; its own record has a doubt; its sort is unchecked against measurements", "r²SCAN": -2.35, "RPBE": -2.42, "PBEsol": -2.23}], "agreement": {"margin": 0.1, "all methods": {"on_each_member's_sign": {"agree": 2, "disagree": 0}, "on_each_pair's_order": {"agree": 1, "disagree": 0}}, "RPBE against r²SCAN": {"on_each_member's_sign": {"agree": 2, "disagree": 0}, "on_each_pair's_order": {"agree": 1, "disagree": 0}, "mean_difference": -0.08, "mean_absolute_difference_as_percent_of_the_mean_size": 3.2, "mean_absolute_difference_in_changes_between_members_as_percent_of_their_mean_size": 7.7}, "PBEsol against r²SCAN": {"on_each_member's_sign": {"agree": 2, "disagree": 0}, "on_each_pair's_order": {"agree": 1, "disagree": 0}, "mean_difference": 0.105, "mean_absolute_difference_as_percent_of_the_mean_size": 4.2, "mean_absolute_difference_in_changes_between_members_as_percent_of_their_mean_size": 11.5}}}, {"quantity": "C 1s binding energy from the Fermi level, in eV", "methods_and_checks": ["Plane-wave PAW DFT in VASP 6.6.1, as the difference of total energies with and without a core hole, corrected on a surface for the hole's periodic images. Each functional takes the same structure, which r²SCAN+rVV10 in our DFT code relaxed, mostly from a learned potential's proposal. Each element's binding energies are tied to one measured line, so the functionals' agreement on their size shows little, and it's their changes between members that test them. The runs have a frozen core, and on our test molecules r²SCAN's 2p shifts of Al, Si, P and S were on average 6 to 7% larger than all-electron PySCF's, by up to 0.6 eV, and some metals' were off by as large a share or more. A small shift whose initial- and final-state parts nearly cancel can be off by a larger one. A member with unlike atoms of an element gives the sort that its note names. Unless the quantity names an element, that atom can be of another element from one member to the next, as the one that binds comes first. Outside metals each face has its own zero, its vacuum level, so a change of binding energy between faces includes that of their potentials, and spectra wouldn't show it as it stands. Members can differ in their site and coverage, and their own records have the known errors."], "members": [{"member": "bare Cu(111)", "note": "1s of C in InMe3, bonded to 3 H and In; its sort is unchecked against measurements", "r²SCAN": 282.58, "RPBE": 282.68, "PBEsol": 282.68}, {"member": "bare Mo(110)", "note": "1s of C in InMe3, bonded to 3 H and In, and to Mo of the surface; its own record has a doubt; its sort is unchecked against measurements", "r²SCAN": 283.14, "RPBE": 283.2, "PBEsol": 283.24}], "agreement": {"margin": 0.1, "all methods": {"on_each_member's_sign": {"agree": 2, "disagree": 0}, "on_each_pair's_order": {"agree": 1, "disagree": 0}}, "RPBE against r²SCAN": {"on_each_member's_sign": {"agree": 2, "disagree": 0}, "on_each_pair's_order": {"agree": 1, "disagree": 0}, "mean_difference": 0.08, "mean_absolute_difference_as_percent_of_the_mean_size": 0.0, "mean_absolute_difference_in_changes_between_members_as_percent_of_their_mean_size": 7.1}, "PBEsol against r²SCAN": {"on_each_member's_sign": {"agree": 2, "disagree": 0}, "on_each_pair's_order": {"agree": 1, "disagree": 0}, "mean_difference": 0.1, "mean_absolute_difference_as_percent_of_the_mean_size": 0.0, "mean_absolute_difference_in_changes_between_members_as_percent_of_their_mean_size": 0.0}}}, {"quantity": "shift from free InMe3's C bonded to 3 H and In, in eV", "methods_and_checks": ["Plane-wave PAW DFT in VASP 6.6.1, as the difference of total energies with and without a core hole, corrected on a surface for the hole's periodic images. Each functional takes the same structure, which r²SCAN+rVV10 in our DFT code relaxed, mostly from a learned potential's proposal. Each element's binding energies are tied to one measured line, so the functionals' agreement on their size shows little, and it's their changes between members that test them. The runs have a frozen core, and on our test molecules r²SCAN's 2p shifts of Al, Si, P and S were on average 6 to 7% larger than all-electron PySCF's, by up to 0.6 eV, and some metals' were off by as large a share or more. A small shift whose initial- and final-state parts nearly cancel can be off by a larger one. A member with unlike atoms of an element gives the sort that its note names. Unless the quantity names an element, that atom can be of another element from one member to the next, as the one that binds comes first. Outside metals each face has its own zero, its vacuum level, so a change of binding energy between faces includes that of their potentials, and spectra wouldn't show it as it stands. Members can differ in their site and coverage, and their own records have the known errors."], "members": [{"member": "bare Cu(111)", "note": "1s of C in InMe3, bonded to 3 H and In; counted from free InMe3's C bonded to 3 H and In; its sort is unchecked against measurements", "r²SCAN": -1.92, "RPBE": -2.04, "PBEsol": -1.87}, {"member": "bare Mo(110)", "note": "1s of C in InMe3, bonded to 3 H and In, and to Mo of the surface; counted from free InMe3's C bonded to 3 H and In; its own record has a doubt; its sort is unchecked against measurements", "r²SCAN": -1.57, "RPBE": -1.68, "PBEsol": -1.49}], "agreement": {"margin": 0.1, "all methods": {"on_each_member's_sign": {"agree": 2, "disagree": 0}, "on_each_pair's_order": {"agree": 1, "disagree": 0}}, "RPBE against r²SCAN": {"on_each_member's_sign": {"agree": 2, "disagree": 0}, "on_each_pair's_order": {"agree": 1, "disagree": 0}, "mean_difference": -0.115, "mean_absolute_difference_as_percent_of_the_mean_size": 6.6, "mean_absolute_difference_in_changes_between_members_as_percent_of_their_mean_size": 2.9}, "PBEsol against r²SCAN": {"on_each_member's_sign": {"agree": 2, "disagree": 0}, "on_each_pair's_order": {"agree": 1, "disagree": 0}, "mean_difference": 0.065, "mean_absolute_difference_as_percent_of_the_mean_size": 3.7, "mean_absolute_difference_in_changes_between_members_as_percent_of_their_mean_size": 8.6}}}, {"quantity": "shift from the substrate's own line, of a surface atom that the species has changed, in eV", "methods_and_checks": ["Plane-wave PAW DFT in VASP 6.6.1, as the difference of total energies with and without a core hole, corrected on a surface for the hole's periodic images. Each functional takes the same structure, which r²SCAN+rVV10 in our DFT code relaxed, mostly from a learned potential's proposal. Each element's binding energies are tied to one measured line, so the functionals' agreement on their size shows little, and it's their changes between members that test them. The runs have a frozen core, and on our test molecules r²SCAN's 2p shifts of Al, Si, P and S were on average 6 to 7% larger than all-electron PySCF's, by up to 0.6 eV, and some metals' were off by as large a share or more. A small shift whose initial- and final-state parts nearly cancel can be off by a larger one. A member with unlike atoms of an element gives the sort that its note names. Unless the quantity names an element, that atom can be of another element from one member to the next, as the one that binds comes first. Outside metals each face has its own zero, its vacuum level, so a change of binding energy between faces includes that of their potentials, and spectra wouldn't show it as it stands. Members can differ in their site and coverage, and their own records have the known errors."], "members": [{"member": "bare Cu(111)", "note": "2p3/2 of surface Cu bonded to 9 Cu, and to In of the species; its sort is unchecked against measurements", "r²SCAN": -0.16, "RPBE": -0.17, "PBEsol": -0.18}, {"member": "bare Mo(110)", "note": "3d5/2 of surface Mo bonded to H and 10 Mo, and to C of the species; its own record has a doubt; its sort is unchecked against measurements", "r²SCAN": 0.07, "RPBE": 0.03, "PBEsol": 0.03}], "agreement": {"margin": 0.1, "all methods": {"on_each_member's_sign": {"agree": 1, "disagree": 0, "too_close_to_tell": 1}, "on_each_pair's_order": {"agree": 1, "disagree": 0}}, "RPBE against r²SCAN": {"on_each_member's_sign": {"agree": 1, "disagree": 0, "too_close_to_tell": 1}, "on_each_pair's_order": {"agree": 1, "disagree": 0}, "mean_difference": -0.025, "mean_absolute_difference_as_percent_of_the_mean_size": 21.7, "mean_absolute_difference_in_changes_between_members_as_percent_of_their_mean_size": 13.0}, "PBEsol against r²SCAN": {"on_each_member's_sign": {"agree": 1, "disagree": 0, "too_close_to_tell": 1}, "on_each_pair's_order": {"agree": 1, "disagree": 0}, "mean_difference": -0.03, "mean_absolute_difference_as_percent_of_the_mean_size": 26.1, "mean_absolute_difference_in_changes_between_members_as_percent_of_their_mean_size": 8.7}}}]}